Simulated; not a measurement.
{"formula": "IrNb9S20", "space_group": "P-1", "property": "electric field gradients and quadrupole couplings", "method": {"name": "r²SCAN+rVV10", "program": "dft", "known_error": "These runs use's own PAW data, which differ from the ground state's."}, "notes": ["The gradients are for atoms at rest. Vzz is the tensor's principal value of largest size. A coupling is the size of eQVzz/h, for the isotope's tabulated quadrupole moment Q (Stone, IAEA, INDC(NDS)-0833, 2021). A site's number counts its element's sites in the structure's order.", "Spin–orbit coupling is left out, which can move the gradients at and beside Ir. In our tests it moved some heavy elements' by next to nothing, and Bi's in Bi₂Se₃ by over half."], "caution": "Some of these results are doubtful; see the notes after them.", "values": {"sites": {"Ir": {"Vzz_1e21_V_per_m2": 16.7, "asymmetry": 0.63, "Vzz_axis": "at 77° to its shortest bond (to S)", "isotope": "191Ir", "quadrupole_coupling_size_MHz": 329, "highest_NQR_line_MHz": 175}, "Nb1": {"Vzz_1e21_V_per_m2": -7.0, "asymmetry": 0.62, "isotope": "93Nb", "quadrupole_coupling_size_MHz": 54.2, "highest_NQR_line_MHz": 8.74}, "Nb2": {"Vzz_1e21_V_per_m2": -7.89, "asymmetry": 0.38, "isotope": "93Nb", "quadrupole_coupling_size_MHz": 61.0, "highest_NQR_line_MHz": 10.1}, "Nb3": {"Vzz_1e21_V_per_m2": -6.6, "asymmetry": 0.61, "isotope": "93Nb", "quadrupole_coupling_size_MHz": 51.1, "highest_NQR_line_MHz": 8.25}, "Nb4": {"Vzz_1e21_V_per_m2": -6.72, "asymmetry": 0.87, "isotope": "93Nb", "quadrupole_coupling_size_MHz": 52.0, "highest_NQR_line_MHz": 8.11}, "Nb5": {"Vzz_1e21_V_per_m2": -5.96, "asymmetry": 0.27, "isotope": "93Nb", "quadrupole_coupling_size_MHz": 46.1, "highest_NQR_line_MHz": 7.64}, "S1": {"Vzz_1e21_V_per_m2": -2.85, "asymmetry": 0.57, "isotope": "33S", "quadrupole_coupling_size_MHz": 4.79, "highest_NQR_line_MHz": 2.52}, "S2": {"Vzz_1e21_V_per_m2": -4.0, "asymmetry": 0.11, "isotope": "33S", "quadrupole_coupling_size_MHz": 6.71, "highest_NQR_line_MHz": 3.36}, "S3": {"Vzz_1e21_V_per_m2": -2.28, "asymmetry": 0.97, "isotope": "33S", "quadrupole_coupling_size_MHz": 3.83, "highest_NQR_line_MHz": 2.2}, "S4": {"Vzz_1e21_V_per_m2": 10.5, "asymmetry": 0.45, "isotope": "33S", "quadrupole_coupling_size_MHz": 17.6, "highest_NQR_line_MHz": 9.09}, "S5": {"Vzz_1e21_V_per_m2": 11.8, "asymmetry": 0.46, "isotope": "33S", "quadrupole_coupling_size_MHz": 19.9, "highest_NQR_line_MHz": 10.3}, "S6": {"Vzz_1e21_V_per_m2": 9.34, "asymmetry": 0.51, "isotope": "33S", "quadrupole_coupling_size_MHz": 15.7, "highest_NQR_line_MHz": 8.17}, "S7": {"Vzz_1e21_V_per_m2": -4.89, "asymmetry": 0.28, "isotope": "33S", "quadrupole_coupling_size_MHz": 8.21, "highest_NQR_line_MHz": 4.16}, "S8": {"Vzz_1e21_V_per_m2": -2.72, "asymmetry": 0.17, "isotope": "33S", "quadrupole_coupling_size_MHz": 4.57, "highest_NQR_line_MHz": 2.3}, "S9": {"Vzz_1e21_V_per_m2": -4.12, "asymmetry": 0.41, "isotope": "33S", "quadrupole_coupling_size_MHz": 6.91, "highest_NQR_line_MHz": 3.55}, "S10": {"Vzz_1e21_V_per_m2": -2.61, "asymmetry": 0.75, "isotope": "33S", "quadrupole_coupling_size_MHz": 4.39, "highest_NQR_line_MHz": 2.39}}}, "structure": {"cell": {"a": 6.789, "b": 9.057, "c": 10.656, "alpha": 76.78, "beta": 81.26, "gamma": 67.94}, "sites": [["Ir", "1a", 0, 0, 0], ["Nb", "1d", 0.5, 0, 0], ["Nb", "2i", 0.1024, 0.1802, 0.1782], ["Nb", "2i", 0.1919, 0.4101, 0.4133], ["Nb", "2i", 0.292, 0.6018, 0.6054], ["Nb", "2i", 0.428, 0.7893, 0.7776], ["S", "2i", 0.0455, 0.526, 0.7684], ["S", "2i", 0.0466, 0.6941, 0.4275], ["S", "2i", 0.1477, 0.8869, 0.6312], ["S", "2i", 0.162, 0.7233, 0.9699], ["S", "2i", 0.2492, 0.9013, 0.1665], ["S", "2i", 0.2495, 0.0735, 0.8339], ["S", "2i", 0.3359, 0.1147, 0.3706], ["S", "2i", 0.3467, 0.2861, 0.0337], ["S", "2i", 0.4421, 0.4926, 0.2321], ["S", "2i", 0.4531, 0.3142, 0.5724]], "relaxed_in": "r²SCAN+rVV10", "starting_structure": "a calculated one from the Materials Project"}, "ground_state": {"method": "r²SCAN+rVV10", "program": "dft", "energy_above_hull_meV_per_atom": 52, "magnetic_order": "none", "kind_of_order_is_decided_in_this_method": false}, "notes_on_the_results": {"notes": ["By Löwdin's projections in the DFT code, Ir's d orbitals hold 7.77 electrons, and dxy + dx²−y² − (dxz + dyz)/2 − dz² is +0.10, with z along the axis of Vzz. These counts move charge from anions to cations, so they compare only between sites with like neighbours, and to about 0.03 electron. A positive imbalance makes Vzz more positive, but uneven p orbitals, which aren't counted, often outweigh it.", "The gradient at Ir is less sure than the known error says.", "At Nb1, Nb2, Nb3, Nb4, Nb5, S1, S2, S3, S4, S5, S6, S7, S8, S9 and S10, a coarser mesh of k-points may change the gradient by up to a quarter, or by 0.04 × 10²¹ V/m² where it is small.", "Where the asymmetry is near 1, Vzz's sign and axis say little.", "The remaining notes are on the crystal's structure and ground state.", "The magnetic order is undecided, since the lowest states are too close to rank with confidence."]}, "run_times": {"this_property": ["r²SCAN+rVV10 single point with electric field gradients (30 atoms, 192 k-points): 66 s on 16 vCPUs (Intel Xeon).", "r²SCAN+rVV10 single point with electric field gradients on a coarser k-mesh as a check (30 atoms, 96 k-points): 3.5 min on 4 vCPUs (Intel Xeon).", "r²SCAN+rVV10 single point (30 atoms, 420 k-points): 3.1 min on 16 vCPUs (AMD EPYC).", "Together these used 81 vCPU-minutes."]}}